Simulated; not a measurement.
{"material": "amorphous Ga₂O₃", "defect": "interstitial Li", "method": "These results are calculated by density functional theory, in the hybrid HSE06 unless a key names another functional. The film is modelled by 6 periodic cells, with no surface, which were chosen from 8 for a low energy and a wide gap. First the learned potential PET-MAD-S 1.6 quenched them from the melt at about 50 K/ps, with springs to keep hot anions from pairing. r²SCAN then aged each by keeping whichever of over 100 local disturbances lowered it, and r²SCAN+rVV10 relaxed it to zero stress. Plain r²SCAN then relaxed its atoms once more. Each site is a random hollow of a cell. The film only relaxes about the defect, and isn't melted or annealed with it, so an impurity that was there during growth may be bonded otherwise. The search can move the defect by a bond or more, and to another place at each charge. Our plane-wave PAW DFT code relaxed each charge at fixed volume and spin, first in r²SCAN (500 eV) from distorted starts and from the neighbouring charges' structures, and then in HSE06 (450 eV) from the best of those, at the k-point (¼, ¼, ¼), with Γ too for the band edges. Spin–orbit coupling and zero-point motion are left out. Charged cells have Kumagai and Oba's correction, and vertical levels that of Gake et al., both in our own code, with the film's dielectric constants from perturbation theory in r²SCAN, at Γ in one to three of its cells.", "known_error": "In our tests, mostly on vacancies, H and main-group guests in oxides and nitrides, a site's thermodynamic level in HSE06 moved by 0.05 eV in VASP at the same structures (root mean square), by 0.2 in a cell four times as large, and by 0.2 with 60% more starts, which moved a mean of six sites by 0.1. Most hardly moved, and a few by 1 eV or more. Those starts moved HSE06's vertical levels by 0.4 eV, and formation energies in both HSE06 and r²SCAN by 0.2, apart from two sites in Si₃N₄. Where we compared them, HSE06's gaps of such cells lay from about 1.5 eV under measured ones (SiO₂ and AlN) to about 1 over (Nb₂O₅), so whether a level near an edge is in a real film's gap isn't settled.", "check_against_measurements": "In HSE06, eleven vertical levels in amorphous oxides were 0.9 eV from measured absorption, photoemission and detrapping energies (root mean square), which misses our bar of 0.6, though an absorption also has the attraction that these leave out. The error in a change was 1.2 eV, against 2.1 for predicting none. HSE06's thermodynamic levels in two silicate glasses failed against redox potentials in melts: under 80% of pairs were in order, and changes were worse than predicting none. A melt compensates each charge and these cells don't, and the errors follow the defect's charge, by about 1 eV for each unit.", "definitions": "A level is the Fermi level at which two relaxed charges are equal in energy, whatever barrier lies between them. A vertical level keeps the atoms of its first charge, and has no attraction between electron and hole. Each method's edges are its own highest filled and lowest empty levels of the same cell with nothing added. They can be tail states, and they and the film's own traps can lie on the miscoordinated atoms that a fast quench leaves. U is the level at which a charge gains an electron less that at which it loses one. It is given only at sites where every carrier is on or beside the defect, and the spin on the Li changes in both steps with no bond between anions made or broken, so its mean needn't be the difference of the mean levels. A carrier counts as spread if under about half of it lies in a sphere of 15 atoms' volume. So small a cell can't hold a shallow, hydrogen-like state. A state with no unpaired electron is spin-restricted. Each method has its own state of each charge, which is the lowest that it found, except that one with a spread carrier has to be 0.7 eV lower to count, and one with a carrier trapped elsewhere 0.5 eV. Charges that weren't tried can be lower, as the film itself can trap further carriers. A bond is any contact within 0.45 Å of the covalent radii's sum that no third atom bridges at over 80°. Formation energies have the Fermi level at the method's own valence edge, and exchange atoms with bcc Li. They leave out what the glass itself gained, where undoing the defect shows a gain. If the Li held all the change, its formal valence would be the charge. An atom's spin or share is that in its Voronoi cell.", "charges_tried": ["+1", "0"], "site": "1 of 6", "place_angstrom": [3.5, 6.81, 8.79], "the_host_cells_atoms_by_number_of_bonds_in_r2scan": {"Ga": {"4": 16, "5": 20, "6": 6}, "O": {"2": 1, "3": 50, "4": 12}}, "structure_before_relaxing_made_from_the_r2scan_host": {"lattice_angstrom": [[11.111, 0.098, 0.059], [0.102, 10.433, 0.263], [0.052, 0.265, 10.515]], "positions_angstrom": {"Ga1": [1.2, 8.9, 10.68], "Ga2": [6.72, 6.31, 1.29], "Ga3": [4.69, 10.46, 4.02], "Ga4": [2.4, 1.36, 5.32], "Ga5": [0.75, 6.71, 3.29], "Ga6": [3.93, 7.1, 3.35], "Ga7": [7.64, 6.76, 4.57], "Ga8": [7.87, 10.58, 6.47], "Ga9": [4.87, 10.24, 7.3], "Ga10": [8.64, 5.41, 9.49], "Ga11": [9.61, 8.95, 4.11], "Ga12": [8.02, 1.93, 9.23], "Ga13": [0.39, 2.63, 6.72], "Ga14": [7.77, 4.08, 3.4], "Ga15": [0.97, 6.97, 7.98], "Ga16": [3.79, 9.96, 0.9], "Ga17": [10.51, 0.43, 1.22], "Ga18": [8.23, 3.24, 6.55], "Ga19": [3.12, 8.26, 6.11], "Ga20": [4.16, 3.68, 3.56], "Ga21": [2.59, 4.76, 1.36], "Ga22": [6.22, 7.37, 7.66], "Ga23": [4.3, 7.14, -0.04], "Ga24": [2.93, 4.66, 9.01], "Ga25": [0.08, 9.61, 6.34], "Ga26": [8.02, 1.29, 3.11], "Ga27": [6.53, 9.09, 2.54], "Ga28": [5.93, 2.19, 5.08], "Ga29": [11.17, 5.56, 0.23], "Ga30": [2.01, 1.66, 2.13], "Ga31": [10.14, 5.52, 5.84], "Ga32": [9.03, 7.78, 7.33], "Ga33": [10.0, 10.26, 9.36], "Ga34": [2.04, 0.91, 8.44], "Ga35": [4.84, 1.81, 9.4], "Ga36": [6.63, 9.51, 9.96], "Ga37": [2.34, 5.07, 5.67], "Ga38": [6.11, 4.3, 9.17], "Ga39": [0.19, 2.93, 9.98], "Ga40": [1.76, 9.59, 3.54], "Ga41": [5.45, 4.99, 6.27], "Ga42": [9.3, 7.79, 1.32], "O43": [0.67, 5.65, 4.84], "O44": [8.42, 4.74, 5.06], "O45": [9.87, 1.63, 9.94], "O46": [1.35, 1.06, 3.73], "O47": [4.57, 8.45, 7.22], "O48": [9.44, 6.3, 0.33], "O49": [6.98, 5.29, 10.53], "O50": [6.32, 3.35, 6.48], "O51": [10.19, 9.11, 7.94], "O52": [9.38, 10.47, 2.79], "O53": [3.31, 0.21, 2.27], "O54": [7.96, 6.62, 8.27], "O55": [5.05, 6.97, 1.65], "O56": [0.92, 10.22, 9.39], "O57": [5.86, 0.36, 5.68], "O58": [6.41, 2.52, 10.02], "O59": [6.35, 0.44, 2.95], "O60": [6.27, 6.57, 5.77], "O61": [1.62, 4.32, 10.32], "O62": [8.36, 1.51, 7.41], "O63": [7.78, 8.47, 3.81], "O64": [10.22, 7.58, 2.89], "O65": [8.16, 10.44, 9.82], "O66": [10.25, 4.5, 9.85], "O67": [0.38, 8.89, 4.62], "O68": [3.64, 5.74, 10.38], "O69": [8.52, 2.85, 2.34], "O70": [0.92, 5.52, 1.83], "O71": [4.03, 4.3, 5.38], "O72": [4.33, 3.49, 8.84], "O73": [3.28, 6.74, 5.17], "O74": [3.1, 8.75, 10.64], "O75": [2.18, 5.53, 7.55], "O76": [7.44, 8.9, 7.27], "O77": [5.54, 0.32, 8.58], "O78": [3.28, 0.93, 7.07], "O79": [2.23, 7.81, 2.95], "O80": [1.09, 9.78, 1.73], "O81": [7.93, 3.86, 8.5], "O82": [5.6, 9.77, 0.94], "O83": [10.49, 6.39, 7.51], "O84": [9.42, 10.05, 5.62], "O85": [0.97, 7.19, 9.83], "O86": [3.13, 3.08, 2.04], "O87": [3.21, 1.14, 9.99], "O88": [0.48, 1.89, 1.13], "O89": [9.24, 7.21, 5.5], "O90": [3.11, 9.82, 5.07], "O91": [5.81, 7.92, 9.49], "O92": [5.99, 3.47, 3.66], "O93": [4.11, 1.82, 4.41], "O94": [7.49, 8.07, 1.14], "O95": [7.46, 5.83, 2.9], "O96": [3.5, 5.32, 2.93], "O97": [1.15, 2.55, 8.43], "O98": [0.75, 0.82, 6.42], "O99": [10.28, 9.09, 0.47], "O100": [5.37, 5.64, 8.01], "O101": [1.76, 3.19, 5.65], "O102": [7.83, 1.84, 4.92], "O103": [1.56, 8.43, 7.06], "O104": [5.03, 8.63, 3.61], "O105": [10.06, 3.75, 6.6], "Li106": [3.5, 6.81, 8.79]}}, "gap_in_hse06_ev": 3.86, "gap_in_r2scan_ev": 2.68, "levels": [{"charges": "+1/0", "above_valence_edge_in_hse06_ev": null, "below_conduction_edge_in_hse06_ev": null, "notes_on_hse06": ["Here there is no value, as a carrier is spread over the cell at charge 0."]}], "states_in_hse06": [{"charge": "+1", "unpaired_electrons": 0, "lowest_of_the_charges_tried_at_fermi_levels": "throughout the gap", "formation_energy_in_r2scan_ev": -3.36, "correction_included_in_hse06_ev": 0.21, "bonds_of_the_added_Li": "O at 1.85, O at 1.90, O at 1.93, O at 2.19 Å", "unpaired_electrons_tried_in_either_method": [0], "starts": {"HSE06": 2, "r²SCAN": 6}, "largest_force_ev_per_angstrom": 0.01, "relaxed_positions_of_atoms_that_moved_over_0.15_angstrom": {"Ga19": [3.02, 8.39, 6.02], "Ga41": [5.58, 4.94, 6.19], "Li106": [3.89, 6.58, 7.4]}}, {"charge": "0", "unpaired_electrons": 1, "carriers": "some spread over the cell", "bonds_of_the_added_Li": "O at 1.85, O at 1.90, O at 1.93, O at 2.22 Å", "atoms_with_most_spin": [{"atom": "Ga24", "spin": 0.02, "from_the_added_atom_angstrom": 2.8, "bonds": "O at 1.83, O at 1.84, O at 1.89, O at 1.93 Å"}], "unpaired_electrons_tried_in_either_method": [1], "starts": {"HSE06": 3, "r²SCAN": 14}, "largest_force_ev_per_angstrom": 0.012, "relaxed_positions_of_atoms_that_moved_over_0.15_angstrom": {"Ga19": [3.03, 8.39, 6.02], "Li106": [3.89, 6.59, 7.43]}}]}